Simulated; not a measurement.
{"material": "amorphous Al₂Si₂O₇ on InP", "family": "amorphous insulators on silicon, germanium and other cubic channels", "design": {"channel": "InP", "host": "Si", "guest": "Al", "share": 0.5, "nitrogen": 0}, "what": "one cell of amorphous Al₂Si₂O₇", "formula": "Al22O77Si22", "method": "Quenched from the melt with the learned potential PET-MAD, which also gave the vibrations, and relaxed with its cell in r²SCAN (our DFT code). The gap with vibrations is from one snapshot, so its difference from the gap at rest is noisy. A gap is at Γ. It passes over one filled level for every 20 anions, and up to as many empty ones that are spread over fewer than ten atoms. The optical permittivity is from r²SCAN in VASP.", "check_against_measurements": {"summary": "This method failed its check, against internal photoemission from one group on 12 channels and photoemission from seven groups on silicon. Between channels, a change in the insulator's conduction edge over the channel's valence edge was 0.68 eV off (root mean square), where 0.5 was allowed and predicting no change gives 0.70. A change of insulator was 0.69 eV off for electrons, against 0.64, and 0.87 for holes, against 0.92. Without silica, both were about twice as far off as predicting no change. Against internal photoemission, the conduction edges of insulators other than silica lay 0.5 eV too low on silicon, on average, and 0.5 eV too high on germanium. Barriers for holes were 0.7 eV too high on average, and Al₂O₃'s and HfO₂'s on silicon 0.9 to 2.3 eV too high. Nine of the alloy channels weren't compared, SiGe among them. The channel's gap, which the barrier for electrons subtracts, is unchecked, as are the density, the permittivity and the bonds.", "properties": {}}, "caveats": ["By our own rule, a cell is partly crystallised if its cations' strongest Bragg peak is over half a perfect crystal's. Glassy ones have 0.15 to 0.4 of it, and some lie between.", "The hybrid's gaps of these glasses can miss those of real films by about 2 eV either way. Silica's is 9.9 eV against a measured 8.9 (Afanas'ev and Stesmans, 2000)."], "quench_ps": 13.8, "partly_crystallised": false, "density_g_cm3": 2.3, "optical_permittivity_zz": 2.213, "gap_ev": {"r2scan": 5.0, "hse06": 6.114, "dielectric_dependent_pbe0": 8.943, "dielectric_dependent_pbe0_with_vibrations": 8.568}, "cations": {"Al": {"anions_around": 4.136, "median_bond_angstrom": 1.784}, "Si": {"anions_around": 4.0, "median_bond_angstrom": 1.619}}, "largest_force_left_ev_angstrom": 0.023, "structure_from_learned_potential": {"lattice_angstrom": [[12.064, 0.0, 0.0], [0.0, 12.064, 0.0], [0.0, 0.0, 12.064]], "sites_fractional": [["Al", 0.1233, 0.6887, 0.6663], ["Si", 0.7502, 0.2044, 0.6733], ["O", 0.7933, 0.378, 0.935], ["Al", 0.1111, 0.9117, 0.5949], ["O", 0.7039, 0.1139, 0.3345], ["O", 0.1656, 0.9319, 0.9525], ["O", 0.8296, 0.9307, 0.699], ["Si", 0.1667, 0.3867, 0.3566], ["Si", 0.1885, 0.8094, 0.0064], ["O", 0.9232, 0.9476, 0.2801], ["Si", 0.5663, 0.0255, 0.6111], ["O", 0.5492, 0.6743, 0.1881], ["Al", 0.8977, 0.8831, 0.4037], ["O", 0.6078, 0.91, 0.6668], ["O", 0.4046, 0.5551, 0.0742], ["O", 0.3097, 0.1257, 0.2104], ["Al", 0.04, 0.4772, 0.5778], ["O", 0.2025, 0.2159, 0.0178], ["O", 0.7113, 0.6197, 0.4866], ["Si", 0.9269, 0.0345, 0.1806], ["O", 0.8058, 0.0607, 0.1285], ["O", 0.1037, 0.8307, 0.7177], ["O", 0.2438, 0.9152, 0.3047], ["O", 0.0449, 0.1165, 0.906], ["O", 0.5709, 0.4454, 0.1729], ["Si", 0.5511, 0.5741, 0.8283], ["O", 0.1742, 0.7778, 0.5399], ["O", 0.216, 0.556, 0.8959], ["Al", 0.3576, 0.2097, 0.3315], ["O", 0.9862, 0.1489, 0.2133], ["O", 0.2176, 0.5109, 0.3524], ["Al", 0.074, 0.5928, 0.9089], ["Al", 0.9208, 0.0275, 0.7479], ["O", 0.3706, 0.0649, 0.3885], ["O", 0.1733, 0.8115, 0.1367], ["Al", 0.6744, 0.6431, 0.6182], ["O", 0.5921, 0.6785, 0.9049], ["O", 0.114, 0.3122, 0.8393], ["Si", 0.6263, 0.7998, 0.9556], ["Si", 0.1166, 0.1291, 0.5973], ["O", 0.4242, 0.5269, 0.2929], ["O", 0.8799, 0.3787, 0.1611], ["O", 0.4393, 0.062, 0.6224], ["Al", 0.3518, 0.9971, 0.5292], ["O", 0.8409, 0.5425, 0.3328], ["Al", 0.8258, 0.4116, 0.2902], ["O", 0.1863, 0.2257, 0.6576], ["Si", 0.1915, 0.3382, 0.7321], ["O", 0.6929, 0.8677, 0.8614], ["O", 0.1425, 0.4546, 0.6801], ["O", 0.6964, 0.7994, 0.0678], ["O", 0.9252, 0.3971, 0.599], ["O", 0.7839, 0.2292, 0.5428], ["Si", 0.2002, 0.7906, 0.2648], ["O", 0.2658, 0.6497, 0.6823], ["Al", 0.6793, 0.0707, 0.1859], ["O", 0.6459, 0.1207, 0.6599], ["O", 0.966, 0.9303, 0.8653], ["O", 0.0471, 0.6205, 0.5568], ["Al", 0.2906, 0.5283, 0.7651], ["Al", 0.3378, 0.6136, 0.9648], ["Al", 0.7554, 0.2332, 0.4031], ["Si", 0.4874, 0.5575, 0.1782], ["O", 0.5742, 0.5846, 0.6974], ["Si", 0.5825, 0.3317, 0.2413], ["Al", 0.3149, 0.7322, 0.5599], ["O", 0.5117, 0.8683, 0.9895], ["O", 0.9992, 0.9795, 0.0797], ["O", 0.6895, 0.3459, 0.3261], ["O", 0.9814, 0.5217, 0.9832], ["O", 0.7722, 0.9312, 0.4509], ["O", 0.0758, 0.3936, 0.458], ["O", 0.4276, 0.9452, 0.1867], ["O", 0.6347, 0.2347, 0.1533], ["O", 0.8984, 0.7322, 0.4256], ["O", 0.0279, 0.6524, 0.7804], ["O", 0.008, 0.8833, 0.4982], ["O", 0.8533, 0.153, 0.7399], ["O", 0.7362, 0.7367, 0.3018], ["O", 0.0306, 0.1765, 0.5107], ["Si", 0.7194, 0.864, 0.7283], ["O", 0.6016, 0.4579, 0.8716], ["Si", 0.7937, 0.654, 0.3866], ["Si", 0.046, 0.9934, 0.9587], ["Si", 0.684, 0.3509, 0.8676], ["O", 0.5724, 0.0661, 0.0708], ["O", 0.3589, 0.6263, 0.4764], ["Si", 0.3365, 0.0024, 0.2692], ["Si", 0.3249, 0.5917, 0.3538], ["O", 0.2602, 0.2944, 0.3854], ["O", 0.621, 0.2445, 0.9293], ["O", 0.1036, 0.3551, 0.2445], ["O", 0.3134, 0.3837, 0.7593], ["O", 0.4151, 0.5757, 0.8418], ["O", 0.3762, 0.8585, 0.5441], ["O", 0.0941, 0.7475, 0.3269], ["O", 0.4383, 0.2466, 0.0565], ["O", 0.2049, 0.0284, 0.5537], ["Al", 0.9994, 0.2849, 0.1791], ["Al", 0.3221, 0.1617, 0.0629], ["O", 0.7434, 0.7382, 0.6931], ["O", 0.5765, 0.0094, 0.4743], ["Si", 0.6733, 0.9861, 0.3871], ["O", 0.8828, 0.2995, 0.369], ["Al", 0.0459, 0.7356, 0.4603], ["O", 0.0486, 0.0371, 0.6738], ["Al", 0.0213, 0.7955, 0.8291], ["Al", 0.6489, 0.7772, 0.2011], ["Si", 0.0951, 0.2366, 0.946], ["Al", 0.9048, 0.4092, 0.0156], ["O", 0.4832, 0.2726, 0.3046], ["O", 0.7053, 0.3128, 0.7404], ["O", 0.3682, 0.0396, 0.0012], ["O", 0.0805, 0.7407, 0.955], ["O", 0.641, 0.9375, 0.261], ["Al", 0.9556, 0.2993, 0.4986], ["O", 0.3004, 0.7033, 0.2801], ["O", 0.0043, 0.2947, 0.0267], ["Si", 0.465, 0.9713, 0.057], ["Si", 0.5614, 0.2058, 0.0393], ["O", 0.3013, 0.7524, 0.9718]]}, "structure_after_r2scan": {"lattice_angstrom": [[12.344, 0.062, 0.07], [0.062, 11.744, 0.14], [0.07, 0.14, 12.172]], "sites_fractional": [["Al", 0.1222, 0.6828, 0.6645], ["Si", 0.737, 0.2021, 0.6762], ["O", 0.7958, 0.3785, 0.9337], ["Al", 0.1084, 0.9115, 0.5878], ["O", 0.7003, 0.1163, 0.3367], ["O", 0.1602, 0.9408, 0.9502], ["O", 0.827, 0.9274, 0.6986], ["Si", 0.1667, 0.3876, 0.344], ["Si", 0.1868, 0.8164, 0.0061], ["O", 0.9166, 0.9381, 0.2697], ["Si", 0.5671, 0.0161, 0.6194], ["O", 0.5495, 0.6821, 0.189], ["Al", 0.898, 0.8851, 0.3998], ["O", 0.6118, 0.8942, 0.6699], ["O", 0.407, 0.562, 0.0779], ["O", 0.3172, 0.13, 0.2125], ["Al", 0.0331, 0.4764, 0.5699], ["O", 0.2016, 0.2106, 0.0199], ["O", 0.7301, 0.6156, 0.5041], ["Si", 0.9186, 0.0317, 0.1727], ["O", 0.7986, 0.0652, 0.1297], ["O", 0.1011, 0.8299, 0.7114], ["O", 0.2399, 0.9211, 0.3021], ["O", 0.0457, 0.1249, 0.8989], ["O", 0.5708, 0.4499, 0.1711], ["Si", 0.5559, 0.5772, 0.8369], ["O", 0.1714, 0.7764, 0.5366], ["O", 0.2252, 0.559, 0.9002], ["Al", 0.3604, 0.2131, 0.3323], ["O", 0.9819, 0.1432, 0.208], ["O", 0.2182, 0.511, 0.3203], ["Al", 0.083, 0.59, 0.912], ["Al", 0.917, 0.0273, 0.7374], ["O", 0.3723, 0.0638, 0.3914], ["O", 0.1686, 0.8192, 0.1351], ["Al", 0.6881, 0.6373, 0.6329], ["O", 0.5977, 0.6778, 0.9148], ["O", 0.1254, 0.3239, 0.844], ["Si", 0.6311, 0.801, 0.9651], ["Si", 0.1203, 0.1313, 0.5942], ["O", 0.4276, 0.5305, 0.294], ["O", 0.8812, 0.3781, 0.1583], ["O", 0.4406, 0.0481, 0.6277], ["Al", 0.3537, 0.9933, 0.5322], ["O", 0.8411, 0.5386, 0.335], ["Al", 0.8245, 0.4086, 0.2855], ["O", 0.1835, 0.2255, 0.6618], ["Si", 0.1895, 0.3451, 0.7276], ["O", 0.694, 0.871, 0.8679], ["O", 0.1288, 0.4522, 0.6702], ["O", 0.7, 0.8012, 0.0757], ["O", 0.9247, 0.388, 0.5812], ["O", 0.7493, 0.2298, 0.5456], ["Si", 0.2003, 0.7946, 0.2609], ["O", 0.265, 0.649, 0.6812], ["Al", 0.6758, 0.0729, 0.1911], ["O", 0.6379, 0.1107, 0.68], ["O", 0.9683, 0.9325, 0.8566], ["O", 0.0396, 0.624, 0.5583], ["Al", 0.304, 0.5369, 0.773], ["Al", 0.3413, 0.621, 0.9691], ["Al", 0.7482, 0.2358, 0.4079], ["Si", 0.4889, 0.5641, 0.1792], ["O", 0.5803, 0.5868, 0.7066], ["Si", 0.5819, 0.3349, 0.2434], ["Al", 0.308, 0.7262, 0.5529], ["O", 0.5155, 0.8647, 0.9986], ["O", 0.9842, 0.9799, 0.0669], ["O", 0.6891, 0.3488, 0.3218], ["O", 0.9852, 0.5226, 0.983], ["O", 0.7768, 0.9341, 0.4515], ["O", 0.0767, 0.4049, 0.4436], ["O", 0.4295, 0.94, 0.1962], ["O", 0.6271, 0.2342, 0.1568], ["O", 0.9022, 0.7314, 0.4178], ["O", 0.0364, 0.6479, 0.784], ["O", 0.0084, 0.887, 0.4901], ["O", 0.847, 0.1539, 0.7312], ["O", 0.7257, 0.7309, 0.3157], ["O", 0.0472, 0.1799, 0.4975], ["Si", 0.7225, 0.8581, 0.737], ["O", 0.6015, 0.4561, 0.8823], ["Si", 0.7972, 0.651, 0.3934], ["Si", 0.04, 0.998, 0.9509], ["Si", 0.686, 0.3492, 0.8733], ["O", 0.5685, 0.0634, 0.0786], ["O", 0.3358, 0.6144, 0.4697], ["Si", 0.3391, 0.0024, 0.2735], ["Si", 0.3207, 0.5914, 0.3428], ["O", 0.259, 0.296, 0.3812], ["O", 0.627, 0.2402, 0.9375], ["O", 0.1014, 0.3463, 0.24], ["O", 0.3093, 0.3927, 0.7468], ["O", 0.4214, 0.5829, 0.848], ["O", 0.3752, 0.8502, 0.5335], ["O", 0.1011, 0.7433, 0.3266], ["O", 0.4371, 0.2483, 0.0512], ["O", 0.2084, 0.0269, 0.5575], ["Al", 0.9993, 0.2819, 0.1732], ["Al", 0.323, 0.1621, 0.0639], ["O", 0.7538, 0.7272, 0.7136], ["O", 0.5823, 0.0077, 0.4835], ["Si", 0.6744, 0.9861, 0.3928], ["O", 0.8769, 0.2924, 0.3689], ["Al", 0.0463, 0.7369, 0.4565], ["O", 0.0427, 0.0396, 0.6631], ["Al", 0.0265, 0.7946, 0.8271], ["Al", 0.651, 0.7801, 0.2093], ["Si", 0.1001, 0.2401, 0.9456], ["Al", 0.9051, 0.4097, 0.0124], ["O", 0.4841, 0.2767, 0.3092], ["O", 0.6995, 0.3132, 0.7464], ["O", 0.3679, 0.0336, 0.0108], ["O", 0.0863, 0.7422, 0.9535], ["O", 0.6406, 0.9368, 0.2688], ["Al", 0.9692, 0.3014, 0.4782], ["O", 0.3037, 0.7095, 0.2707], ["O", 0.0074, 0.2959, 0.0244], ["Si", 0.4654, 0.9667, 0.0664], ["Si", 0.5584, 0.2052, 0.043], ["O", 0.3005, 0.7618, 0.9746]]}, "run_times": ["r²SCAN and HSE06 on the channel's crystal in our DFT code (8 atoms): 28 s on 16 vCPUs (AMD EPYC).", "melt, quench and vibrations of the glass with PET-MAD, 6 runs (121 atoms): 1,973 to 2,787 s each on 4 vCPUs (AMD EPYC).", "r²SCAN relaxation of the glass in our DFT code, 6 runs (121 atoms): 88 to 274 s each on 16 vCPUs (AMD EPYC).", "levels of the glass in our DFT code, once with HSE06 and twice with dielectric-dependent PBE0, 6 runs (121 atoms): 221 to 248 s each on 16 vCPUs (AMD EPYC).", "melt and quench of the insulator on the channel with PET-MAD, 10 runs (265 atoms): 907 to 1,501 s each on 16 vCPUs (AMD EPYC, Intel Xeon).", "r²SCAN relaxation of the stack in our DFT code, 10 runs (265 atoms): 253 to 641 s each on 16 vCPUs (Intel Xeon)."]}